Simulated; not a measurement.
{"formula": "NpOSe", "space_group": "P4/nmm", "property": "orbital make-up of the electronic states", "method": {"name": "r²SCAN, with Löwdin's projections of the states", "program": "our DFT code", "known_error": "In our tests on 61 crystals, our DFT code and VASP agreed within 0.05 eV on a centre and 1 point on a share nine times in ten, but another choice of orbitals often changes a share by 10 to 60% of itself, and typically moves a centre by 0.1 eV, or by 0.3 for an early metal's d and 0.7 for a metal's p."}, "notes": ["Our DFT code projects the states on free atoms' orbitals, made orthogonal by Löwdin's method, and our own script averages over energy, so counts and shares are approximate.", "A shell's centre is the mean energy of the middle 80% of its filled states, over all its element's atoms, and its marks are the means around their 10% and 90% points. Its count includes its share of the bonds, so a formally empty shell has one too.", "What a shell has below the lowest energy that is counted, as in the 2s bands of N, O and F, is left out, so its count can be short.", "Energies are from the Fermi level, and states are counted down to −12 eV. A shell may have gaps between its marks, so its centre is a mean and needn't be a level. Weight in a distant band can pull a mark far out, and the centre too.", "In reality the 5f states of Np are much changed by spin–orbit coupling and by correlation, which are left out, so their figures are only a rough guide.", "Densities of states are of both spins, and are converged to about 5%, except beside narrow peaks and in dips. Those at the Fermi level are averaged over about 0.1 eV, so beside a steep edge they take in its tail.", "The rest of the states lies in shells that aren't named, such as most elements' outer s, or in no orbital, as between the atoms. Most metals' empty p shells aren't projected on, so their neighbours' counts and shares take in part of that weight.", "The d shell of Np is wide enough to take in part of the neighbours' states, so its weight in the filled states and at the Fermi level can be too high.", "These states are calculated without spin–orbit coupling, which would split Se 4p.", "The remaining notes are on the crystal's structure and ground state.", "A partly filled 5f shell has several states in r²SCAN, and a calculation can end in one that is up to 0.1 eV per atom above the lowest, with another gap and another ranking of the magnetic orders.", "The ground state's moments on neptunium are the spins alone, without the orbital moments that spin–orbit coupling brings. The real moments on neptunium, and their order, may be quite different, or they may vanish.", "r²SCAN puts the filled 5f levels of neptunium too high and the empty ones too low, which can close a gap, and then makes its magnetic order unreliable.", "Without a U, r²SCAN can turn an insulating oxide or halide with moments into a metal.", "r²SCAN can give a metal moments that are too large, or that the real one lacks, and can choose the wrong order."], "caution": "The crystal's structure or ground state is in some doubt; see the notes after the results.", "values": {"filled_shells": {"Np 6d": {"electrons_per_atom": 1.6, "centre_eV": -4.0, "lower_mark_eV": -5.8, "upper_mark_eV": -1.2}, "Np 5f": {"electrons_per_atom": 3.9, "centre_eV": -1.25, "lower_mark_eV": -3.6, "upper_mark_eV": -0.8}, "O 2p": {"electrons_per_atom": 4.6, "centre_eV": -4.81, "lower_mark_eV": -5.8, "upper_mark_eV": -2.9}, "Se 4p": {"electrons_per_atom": 4.3, "centre_eV": -2.26, "lower_mark_eV": -4.3, "upper_mark_eV": -0.9}}, "states_at_the_fermi_level_per_eV_per_atom": 0.058, "mean_states_per_eV_per_atom_in_ranges_from_the_fermi_level": {"−1.5 to 0 eV": 1.03, "−0.3 to 0 eV": 0.064, "0 to 0.3 eV": 0.099, "0 to 1.5 eV": 0.87}, "shares_at_the_fermi_level_percent": {"Np 5f": 73, "Se 4p": 13, "Np 6d": 11, "O 2p": 1, "the rest": 1}, "states_at_the_fermi_level_per_eV_per_atom_of_its_element": {"Np 6d": 0.02, "Np 5f": 0.13, "O 2p": 0.003, "Se 4p": 0.022}}, "structure": {"origin_choice": 2, "cell": {"a": 3.887, "c": 7.033}, "sites": [["Np", "2c", 0.25, 0.25, 0.1836], ["O", "2a", 0.75, 0.25, 0], ["Se", "2c", 0.25, 0.25, 0.6341]], "relaxed_in": "r²SCAN", "starting_structure": "a measured one from the Crystallography Open Database"}, "ground_state": {"method": "r²SCAN", "program": "our DFT code", "energy_above_hull_meV_per_atom": 0, "magnetic_order": "ferromagnetic", "kind_of_order_is_decided_in_this_method": false}, "notes_on_the_results": {"notes": ["Within 1.5 eV of the Fermi level the density of states, per eV and atom and averaged over about 0.1 eV, is highest (2.47) at −0.95 eV. It stays above half of that from −1.28 to −0.78 eV. Within 1.5 eV of the Fermi level it is lowest (0.046) at −0.05 eV.", "The remaining notes are on the crystal's structure and ground state.", "The magnetic order is undecided, since the lowest states are too close to rank with confidence.", "A distortion to a lower symmetry strains the crystal by up to 0.3% and shifts atoms by up to 0.02 Å, which is averaged out in the structure that is given."]}, "run_times": {"this_property": ["Our DFT code, r²SCAN single point with density of states (6 atoms, 405 k-points, 2,890-point k-mesh for the density of states, spin-polarised): 35 s on 16 vCPUs (AMD EPYC)."]}}